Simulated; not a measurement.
{"formula": "La8Ir3Te4Se", "space_group": "R-3m", "property": "relaxed structure and formation energy", "method": {"name": "r²SCAN+rVV10", "program": "our DFT code"}, "notes": ["A learned potential took the relaxation's first steps, and DFT finished it. No distortion of lower symmetry was looked for, except any that an order of spins or orbitals brings, so the crystal may be unstable against one.", "The values with spin–orbit coupling rest on a further run, with no atom moved and the spins started along c. All the others leave it out. In our tests on six compounds, our DFT code and VASP differed by 0.01 eV per atom on average in the coupling's effect on the formation energy.", "The hull is built from a list of measured and predicted phases of these elements, in the same method. Most of those were relaxed by a learned potential and then loosely by DFT, which in a few left the potential's cell as it was.", "In our tests the cohesive energies of 22 transition metals missed by 0.4 eV per atom on average, and a compound carries its elements' errors in proportion.", "The states at the Fermi level are averaged over about 0.1 eV.", "A label such as La1 counts that element's sites, in the structure's order.", "Our list of phases has no other structure of this formula, so none was compared."], "caution": "Some of these results are doubtful; see the notes after them.", "structure": {"cell": {"a": 8.651, "c": 22.647}, "sites": [["La", "6c", 0, 0, 0.2368], ["La", "18h", 0.159, 0.841, 0.0958], ["Ir", "9d", 0.5, 0, 0.5], ["Te", "3a", 0, 0, 0], ["Te", "9e", 0.5, 0, 0], ["Se", "3b", 0, 0, 0.5]], "relaxed_in": "r²SCAN+rVV10", "before_relaxation": {"source": "a calculated one from the Alexandria database", "space_group": "R-3m", "cell": {"a": 8.688, "c": 22.754}, "sites": [["La", "6c", 0, 0, 0.2367], ["La", "18h", 0.1592, 0.8408, 0.0956], ["Ir", "9d", 0.5, 0, 0.5], ["Te", "3a", 0, 0, 0], ["Te", "9e", 0.5, 0, 0], ["Se", "3b", 0, 0, 0.5]]}}, "values": {"formation_energy_eV_per_atom": -1.487, "energy_above_hull_meV_per_atom": 17, "cohesive_energy_eV_per_atom": 5.82, "band_gap_eV": 0.0, "states_at_fermi_level_per_eV_per_atom": 0.68, "unenhanced_sommerfeld_coefficient_mJ_per_K2_per_mol_of_atoms": 1.6, "density_g_per_cm3": 7.73, "volume_Å3_per_atom": 30.58, "magnetic_order": "ferromagnetic", "kind_of_order_is_decided_in_this_method": false, "net_moment_μB_per_formula_unit": 0.71, "formation_energy_with_spin_orbit_eV_per_atom": -1.47, "band_gap_with_spin_orbit_eV": 0.0, "dimensions_of_bonding": 3, "is_polar": false, "nearest_neighbours_Å": {"La–Ir": 2.92, "La–Se": 3.07, "La–Te": 3.22}, "neighbours": {"La1": "3 Ir at 2.96 Å and 3 Te at 3.32 Å", "La2": "2 Ir at 2.92 Å, 1 Se at 3.07 Å and 3 Te (1 at 3.22 and 2 at 3.35 Å)", "Ir": "6 La (4 at 2.92 and 2 at 2.96 Å) [octahedron, angles 85 to 95°]", "Te1": "6 La at 3.22 Å [TeLa₆ octahedron, angles 80 to 100°]", "Te2": "6 La (2 at 3.32 and 4 at 3.35 Å) [TeLa₆ octahedron, angles 81 to 99°]", "Se": "6 La at 3.07 Å [SeLa₆ octahedron, angles 85 to 95°]"}, "shortest_distances_of_other_pairs_Å": {"La–La": 3.98}, "lowest_mixture_of_other_formulas": [{"formula": "La6IrTe5", "space_group": "C2/m", "share_of_atoms": 0.6, "formation_energy_eV_per_atom": -1.688, "structure_is_by_analogy": true}, {"formula": "LaIr", "space_group": "P6_3/mmc", "share_of_atoms": 0.212, "formation_energy_eV_per_atom": -0.748, "structure_is_from": "Alexandria"}, {"formula": "La3IrSe2", "space_group": "Fddd", "share_of_atoms": 0.188, "formation_energy_eV_per_atom": -1.77, "structure_is_from": "Alexandria"}], "energy_above_that_mixture_meV_per_atom": 17}, "notes_on_the_results": {"notes": ["Its moments are too faint for the states to be ranked, so the kind of order isn't decided.", "Through its 3 Te, La1 shares edges with 3 La, and corners with 9 La (La–Te–La 81 to 180°). Through its 3 Te and 1 Se, La2 shares edges with 5 La, and corners with 10 La (La–Te/Se–La 80 to 180°). That count leaves out Ir.", "The formation energy is relative to double hcp La, fcc Ir, trigonal Te and trigonal Se.", "DFT often gives a metal weak moments that the real one lacks, so this one's may not be real.", "Its states at the Fermi level have no value with spin–orbit coupling, since the ground state and the further runs with it and without it don't all have the same net moment, which may or may not be the coupling's doing."], "on_the_method": {"known_error": "On compounds with a large volume per atom in our tests, it missed measured formation enthalpies by 0.06 eV per atom and volumes by 1.7% on average. Its competing phases and elements may have used any of our builds. Put on one zero, their energies agreed within 0.13 meV per atom in nine of ten, but about one magnetic run in fifty ended in another state."}}, "run_times": {"relaxation_and_ground_state": ["The learned potential PET-MAD, first guess at the structure, which DFT may not use (16 atoms): 13 s on 4 vCPUs (AMD EPYC).", "Our DFT code, r²SCAN+rVV10 single point, 2 runs (16 atoms): 18 s (4×4×4 k-mesh, light settings) and 30 s (25 k-points, spin-polarised) on 4 vCPUs (Intel Xeon).", "Our DFT code, r²SCAN+rVV10 single point, 8 runs (spin-polarised): from 12 s to 2.4 min (both of those: 16 atoms, 4×4×4 k-mesh, light settings) on 16 vCPUs, summing to 7.0 min.", "Our DFT code, r²SCAN+rVV10 relaxation, 2 runs (16 atoms, 108 k-points, spin-polarised, 5 steps): 30 to 43 s each on 16 vCPUs (AMD EPYC).", "Our DFT code, r²SCAN+rVV10 single point with band energies (16 atoms, 448 k-points, bands at 60 k-points, spin-polarised): 3.0 min on 16 vCPUs (Intel Xeon).", "Our DFT code, r²SCAN+rVV10 single point with density of states (16 atoms, 50 k-points, 400-point k-mesh for the density of states, spin-polarised): 31 s on 16 vCPUs (AMD EPYC).", "Our DFT code, r²SCAN+rVV10+SOC single point with density of states (16 atoms, 50 k-points, 400-point k-mesh for the density of states): 4.4 min on 16 vCPUs (Intel Xeon).", "Together these used 4.4 vCPU-hours."]}}